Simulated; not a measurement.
{"formula": "YbHCl", "space_group": "P4/nmm", "property": "quasiparticle band gap", "method": {"name": "G₀W₀ from r²SCAN with the DFT code's correction for the incomplete basis, without phonons or spin–orbit coupling, but for the values that name the coupling", "program": "The DFT code, with the basis correction from", "known_error": "We have no test of this method against measurement on like compounds of Yb."}, "notes": ["For the gap with spin–orbit coupling, each band edge is moved as the coupling moves it in r²SCAN.", "Excitons absorb light below this gap: in our calculations on halides by 0.1 eV in a network with a narrow gap, as in PbI₂, and by 0.5 to 2.3 eV where the gap is wide or the complexes are separate, as in NaCl, LiF and Cs₂TiBr₆.", "Coordinates of k are in the reciprocal axes of the conventional cell.", "The remaining notes are on the crystal's structure and ground state.", "r²SCAN binds trivalent Yb too weakly, by about 0.6 eV for each Yb atom beyond its usual error, and divalent YbCl₂ by 0.4, in our tests against measurement.", "r²SCAN puts ytterbium's filled 4f states too high, so the real gap may be much wider than r²SCAN's.", "The ground state's two gaps alone don't show whether spin–orbit coupling has inverted the bands."], "caution": "Some of these results are doubtful; see the notes after them.", "values": {"band_gap_eV": 1.55, "gap_type": "direct, or nearly so", "valence_top_at": "Z", "conduction_bottom_at": "Z", "least_direct_gap_eV": 1.55, "numerical_error_eV": 0.25, "quasiparticle_weight_at_valence_top": 0.46, "quasiparticle_weight_at_conduction_bottom": 0.72, "gap_between_the_same_states_in_r²SCAN_eV": 0.62, "gap_between_the_same_states_with_bare_exchange_eV": 14.9, "band_gap_with_spin_orbit_eV": 1.19, "gap_type_with_spin_orbit": "indirect, but nearly direct", "valence_top_with_spin_orbit_at": "Γ", "least_direct_gap_with_spin_orbit_eV": 1.2}, "structure": {"origin_choice": 2, "cell": {"a": 3.76, "c": 6.861}, "sites": [["Yb", "2c", 0.25, 0.25, 0.1918], ["H", "2a", 0.75, 0.25, 0], ["Cl", "2c", 0.25, 0.25, 0.651]], "relaxed_in": "r²SCAN", "starting_structure": "a calculated one from the Materials Project"}, "ground_state": {"method": "r²SCAN", "program": "dft", "energy_above_hull_meV_per_atom": 0, "band_gap_eV": 0.55, "band_gap_with_spin_orbit_eV": 0.18, "magnetic_order": "none"}, "notes_on_the_results": {"notes": ["Other k-points, in another valley or along a flat band, lie so near an edge in energy that whether the gap is direct is too close to tell. Taken at face value, the valence band is about as high at Γ as at Z.", "In r²SCAN the valence-band top is at a point near k = (0.31, 0, 0), where G₀W₀'s band is too near its own top to tell which is higher.", "In r²SCAN, G₀W₀'s two edge states lie 0.06 eV farther apart than r²SCAN's own band edges.", "On 128 k-points, with the screening and the empty bands cut off at 100 eV, G₀W₀'s gap is an unconverged 1.36 eV between the final edge states. Extrapolating the mesh, from 64 and 128 points, changes that by +0.04 eV. The DFT code's own correction for the incomplete basis, taken from two further runs on that finer mesh, one without it and one with it and with the program's own choice of bands and screening cutoff, changes it by +0.16 eV. The numerical error is about ±0.25 eV, mostly from the basis. The basis's share of that error isn't measured for this crystal, but is taken as 40% of the correction, and at least 0.25 eV.", "With a quasiparticle's weight this low, the one-step correction is unreliable.", "The compact f levels of Yb converge very slowly with the basis in GW, so where they form a band edge, the gap rests on the DFT code's correction for that basis, and may be off by a few tenths of an eV. Its accuracy isn't established for Yb, where the error may be larger.", "The filled 4f level of Yb may form the valence top.", "With the coupling, r²SCAN's least direct gap is 0.21 eV. Its bands are taken not to be inverted, since the states on the gap's two sides don't exchange their weights on the elements.", "As is usual, this G₀W₀ takes only the self-energy's diagonal, and linearises the quasiparticle equation. The weights Z are from the runs without the basis correction.", "The DFT code gives the quasiparticle levels and their correction for the basis, and our own scripts extrapolate them in k-points and interpolate them onto a denser mesh of k-points."]}, "run_times": {"this_property": ["G₀W₀@r²SCAN quasiparticle energies with their ground state, 2 runs (6 atoms, 252 bands, 100 eV screening cutoff): 34 s (64 k-points) and 56 s (128 k-points) on 4 vCPUs.", "r²SCAN single point with band energies, 3 runs (6 atoms): from 5 s (150 k-points, bands at 9 k-points) to 6 s (216 k-points, bands at 2 k-points) on 4 vCPUs, summing to 17 s.", "G₀W₀@r²SCAN quasiparticle energies without the basis correction, with their ground state (6 atoms, 128 k-points, 252 bands, 100 eV screening cutoff): 5.3 min on 4 vCPUs (Intel Xeon).", "G₀W₀@r²SCAN quasiparticle energies with the basis correction, with their ground state (6 atoms, 128 k-points, 278 bands, 100 eV screening cutoff): 6.3 min on 4 vCPUs (Intel Xeon).", "r²SCAN+SOC single point with band energies (6 atoms, 150 k-points, with a search for the band edges over many further k-points): 9 s on 16 vCPUs (AMD EPYC).", "r²SCAN+SOC single point with band energies (6 atoms, 150 k-points, bands at 9 k-points): 13 s on 4 vCPUs (Intel Xeon).", "Together these used 57 vCPU-minutes."]}}